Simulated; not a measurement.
{"material": "NbRh", "space_group": "P2/m (10)", "method": "Plane-wave PAW DFT in our DFT code, on a perfect, fully ordered crystal, which may really be disordered, or stable only at another pressure or temperature. The main method, r²SCAN, relaxed it at 0 K within its space group, and searched its primitive cell for a lower electronic or magnetic state. Its Fermi surface is in r²SCAN, PBEsol, LAK (the meta-GGA of Lebeda, Aschebrock and Kümmel), HSE06 and r²SCAN with spin–orbit coupling, all from that structure and any moments, with no further search. Spin–orbit coupling is left out unless it's named. The interpolated bands were cut into sheets at a row of energies, for a thermal mean at 295 K, and Chambers's formula was summed over the electrons' semiclassical orbits on them, without magnetic breakdown. Except in any section on phonons, the scattering isn't calculated. Every state is assumed to have either the same mean free path λ or the same relaxation time, whose size then cancels from the weak-field Hall coefficient. In r²SCAN, PBEsol, LAK, HSE06 and r²SCAN with spin–orbit coupling the sheets are the program's coarser ones, since the run with the usual ones failed. The Hall tensors for assumed scattering in r²SCAN, PBEsol, LAK, HSE06 and r²SCAN with spin–orbit coupling, at 295 K, and any bands' parts of them, come instead from further runs, in which our own code summed the weak-field limit of Chambers's formula over the sheets' triangles, with no orbits. Those sheets were cut at the usual accuracy, though in PBEsol without the program's optional refinement.", "definitions": "The Hall tensor R is that of E = (R B) × J, and is negative for electrons. Its mean is a third of its trace. The Hall density is 1/|eR|, from that mean, and counts the carriers only for a single round pocket. ρλ is the resistivity times an equal path, and its mean is that of the mean conductivity. The Hall mobility is the size of the mean R over the mean resistivity, so in an anisotropic metal it mixes directions. It's left out where the anisotropy is extreme, or puts it above the mobility for every choice of axes. The ballistic conductance is per area of the named plane. x lies along a, y in the plane of a and b, and z at right angles to both.", "tests": "Our tests, as shares of a Hall tensor's largest component (or of 0.5e-10 m³/C, if that is more), for assumed scattering: in the main method, finer meshes and sheets moved about 4,000 metals' tensors at 0 K by a median 0.3%, about one in 100 by over 10%, and the worst by 56%. Our own sum over the triangles stands in for the orbits where the usual sheets failed, where ρλ differs over tenfold between directions, or where the tensors at 0 and 295 K lie very far apart. In PBEsol, VASP with BoltzTraP2 repeated 131 cells of up to 8 atoms within a median 2.5% for equal paths and 5% for equal times, though a tenth were over about 20% off, and the worst 73%. The finer settings moved the mean transverse magnetoresistance at 100 T nm by a median 0.3% of itself and up to 20%, where it's over 0.001%. HSE06's k-mesh is twice as coarse as the others', and neither it nor the phonons' meshes were tested.", "lab_check": "Our Hall coefficients missed their lab check, which was fixed beforehand for equal paths. In 15 nonmagnetic compounds at room temperature, two of them silicides and none an aluminide, the main method's differed from the measured ones by a median 59%, with one sign wrong, and 5 of 14 elements' signs were wrong too. For equal times the compounds' differed by 57%, with no sign wrong. With the phonons' own scattering they differed by 39%, with no sign wrong, in the 14 that gave a value. Most of the measurements are of films or were read off figures, and three doubtful ones were left out. Other studies of three of our worst misses, which we looked for only afterwards, differ from those used by up to tenfold and lie nearer to ours, so these figures may overstate our errors up to twofold.", "series": ["The Nb–Rh system: Hall coefficients"], "doubts": ["Some of these results are doubtful; see the notes after them."], "with_the_phonons'_scattering": {"method": "The linearised Boltzmann equation was solved at 295 K, at each functional's own 0 K lattice and without spin–orbit coupling, with harmonic phonons and their couplings from density-functional perturbation theory. It leaves out thermal expansion, anharmonicity, defects and all other scattering. The mean free path is ρλ over the resistivity, averaged over three axes.", "no_result": {"r²SCAN": "Its harmonic phonons have imaginary modes, of up to 7.8i meV, beside which the scattering has no converged value."}}, "Hall_coefficient_at_295_K_for_assumed_scattering_1e-10_m3_C": {"r²SCAN": {"equal_mean_free_paths": {"xx": 0.873, "xz": -0.067, "yy": 0.125, "zx": -0.036, "zz": 0.724, "mean": 0.574}, "equal_relaxation_times": {"xx": 1.22, "xz": 0.172, "yy": 1.11, "zx": 0.078, "zz": 1.4, "mean": 1.25}}, "PBEsol": {"equal_mean_free_paths": {"xx": 0.72, "xz": -0.065, "yy": 0.319, "zx": -0.039, "zz": 0.676, "mean": 0.572}, "equal_relaxation_times": {"xx": 1.16, "xz": 0.185, "yy": 1.25, "zx": 0.083, "zz": 1.37, "mean": 1.26}}, "LAK": {"equal_mean_free_paths": {"xx": 0.997, "xz": -0.078, "yy": 0.068, "zx": -0.037, "zz": 0.763, "mean": 0.609}, "equal_relaxation_times": {"xx": 1.29, "xz": 0.162, "yy": 1.06, "zx": 0.072, "zz": 1.45, "mean": 1.27}}, "HSE06": {"equal_mean_free_paths": {"xx": 1.06, "xz": 0.109, "yy": -0.2, "zx": 0.073, "zz": 0.809, "mean": 0.556}, "equal_relaxation_times": {"xx": 1.29, "xz": 0.241, "yy": 0.878, "zx": 0.113, "zz": 1.44, "mean": 1.2}}, "r²SCAN with spin–orbit coupling": {"equal_mean_free_paths": {"xx": 0.835, "xz": -0.093, "yy": 0.196, "zx": -0.049, "zz": 0.724, "mean": 0.585}, "equal_relaxation_times": {"xx": 1.2, "xz": 0.158, "yy": 1.2, "zx": 0.067, "zz": 1.42, "mean": 1.27}}}, "its_mean_for_equal_paths": {"sign": "All 5 methods with a value have it positive, though they share that assumption.", "range_across_methods_1e-10_m3_C": 0.053, "as_percent_of_their_mean_size": 9.2}, "from_that_mean": {"r²SCAN": {"sign": "as of holes", "Hall_density_1e22_per_cm3": 10.9, "Hall_density_per_atom": 1.7, "Hall_mobility_for_each_nm_of_path_cm2_V_s": 0.738}, "PBEsol": {"sign": "as of holes", "Hall_density_1e22_per_cm3": 10.9, "Hall_density_per_atom": 1.71, "Hall_mobility_for_each_nm_of_path_cm2_V_s": 0.742}, "LAK": {"sign": "as of holes", "Hall_density_1e22_per_cm3": 10.2, "Hall_density_per_atom": 1.61, "Hall_mobility_for_each_nm_of_path_cm2_V_s": 0.776}, "HSE06": {"sign": "as of holes", "Hall_density_1e22_per_cm3": 11.2, "Hall_density_per_atom": 1.76, "Hall_mobility_for_each_nm_of_path_cm2_V_s": 0.691}, "r²SCAN with spin–orbit coupling": {"sign": "as of holes", "Hall_density_1e22_per_cm3": 10.7, "Hall_density_per_atom": 1.67, "Hall_mobility_for_each_nm_of_path_cm2_V_s": 0.741}}, "by_band_in_r²SCAN_for_equal_paths": {"about": "The bands near the Fermi level, upwards in energy, but for those with next to no part. Two that a screw axis sticks together on a face of the zone count as one.", "bands": [{"percent_of_the_conductivity": 1.0, "part_of_the_mean_Hall_coefficient_1e-10_m3_C": 0.169}, {"percent_of_the_conductivity": 5.8, "part_of_the_mean_Hall_coefficient_1e-10_m3_C": 0.217}, {"percent_of_the_conductivity": 8.4, "part_of_the_mean_Hall_coefficient_1e-10_m3_C": 0.233}, {"percent_of_the_conductivity": 14.0, "part_of_the_mean_Hall_coefficient_1e-10_m3_C": 0.189}, {"percent_of_the_conductivity": 20.1, "part_of_the_mean_Hall_coefficient_1e-10_m3_C": 0.449}, {"percent_of_the_conductivity": 31.4, "part_of_the_mean_Hall_coefficient_1e-10_m3_C": -0.226}, {"percent_of_the_conductivity": 12.8, "part_of_the_mean_Hall_coefficient_1e-10_m3_C": -0.187}, {"percent_of_the_conductivity": 6.3, "part_of_the_mean_Hall_coefficient_1e-10_m3_C": -0.27}]}, "magnetoresistance": {"about": "The rise of the resistivity in a field, in % and to no finer than 0.001, for equal paths. It depends only on the field times the path. A mean is over fields and currents along x, y and z. These values have no lab check.", "transverse_mean": {"r²SCAN": {"100 T nm": 1.9, "1000 T nm": 47.0}, "PBEsol": {"100 T nm": 2.1, "1000 T nm": 50.0}, "LAK": {"100 T nm": 1.9, "1000 T nm": 46.0}, "HSE06": {"100 T nm": 1.8, "1000 T nm": 45.0}, "r²SCAN with spin–orbit coupling": {"100 T nm": 1.8, "1000 T nm": 47.0}}, "longitudinal_mean": {"r²SCAN": {"100 T nm": 0.74, "1000 T nm": 16.0}, "PBEsol": {"100 T nm": 0.79, "1000 T nm": 17.0}, "LAK": {"100 T nm": 0.7, "1000 T nm": 15.0}, "HSE06": {"100 T nm": 0.67, "1000 T nm": 14.0}, "r²SCAN with spin–orbit coupling": {"100 T nm": 0.63, "1000 T nm": 15.0}}, "in_r²SCAN_at_100_T_nm": {"field along x": {"current along x": 0.48, "current along y": 1.1, "current along z": 3.5}, "field along y": {"current along x": 0.67, "current along y": 0.5, "current along z": 4.4}, "field along z": {"current along x": 0.89, "current along y": 1.1, "current along z": 1.2}}}, "Fermi_surface": {"r²SCAN": {"rho_lambda_1e-16_ohm_m2": {"xx": 6.73, "xz": -0.202, "yy": 6.54, "zx": -0.202, "zz": 11.9, "mean": 7.78}, "mean_speed_1e5_m_s": 4.73, "ballistic_conductance_1e15_S_m2": {"(001)": 0.753, "(100)": 1.01, "(010)": 1.02, "(110)": 1.08, "(101)": 0.884, "(011)": 1.0, "(111)": 1.03}}, "PBEsol": {"rho_lambda_1e-16_ohm_m2": {"xx": 6.64, "xz": -0.127, "yy": 6.54, "zx": -0.127, "zz": 11.7, "mean": 7.71}, "mean_speed_1e5_m_s": 4.54, "ballistic_conductance_1e15_S_m2": {"(001)": 0.761, "(100)": 1.02, "(010)": 1.03, "(110)": 1.09, "(101)": 0.892, "(011)": 1.01, "(111)": 1.04}}, "LAK": {"rho_lambda_1e-16_ohm_m2": {"xx": 6.83, "xz": -0.338, "yy": 6.53, "zx": -0.338, "zz": 12.1, "mean": 7.85}, "mean_speed_1e5_m_s": 4.75, "ballistic_conductance_1e15_S_m2": {"(001)": 0.741, "(100)": 1.0, "(010)": 1.02, "(110)": 1.07, "(101)": 0.879, "(011)": 1.0, "(111)": 1.03}}, "HSE06": {"rho_lambda_1e-16_ohm_m2": {"xx": 7.11, "xz": -0.48, "yy": 6.64, "zx": -0.48, "zz": 12.3, "mean": 8.05}, "mean_speed_1e5_m_s": 5.49, "ballistic_conductance_1e15_S_m2": {"(001)": 0.724, "(100)": 0.97, "(010)": 0.999, "(110)": 1.05, "(101)": 0.86, "(011)": 0.985, "(111)": 1.0}}, "r²SCAN with spin–orbit coupling": {"rho_lambda_1e-16_ohm_m2": {"xx": 6.8, "xz": -0.225, "yy": 6.56, "zx": -0.225, "zz": 12.4, "mean": 7.89}, "mean_speed_1e5_m_s": 4.66, "ballistic_conductance_1e15_S_m2": {"(001)": 0.728, "(100)": 0.997, "(010)": 1.02, "(110)": 1.07, "(101)": 0.868, "(011)": 0.995, "(111)": 1.02}}}, "at_0_K": {"Hall_coefficient_1e-10_m3_C": {"r²SCAN": {"equal_mean_free_paths": {"xx": 0.953, "xz": -0.269, "yy": -0.124, "zx": -0.15, "zz": 0.684, "mean": 0.504}, "equal_relaxation_times": {"xx": 1.24, "xz": 0.11, "yy": 1.02, "zx": 0.049, "zz": 1.39, "mean": 1.22}}}, "largest_change_of_a_component_with_finer_meshes_and_sheets_in_r²SCAN": {"equal_mean_free_paths": {"1e-10_m3_C": 0.002, "percent_of_the_largest_component": 0.2}, "equal_relaxation_times": {"1e-10_m3_C": 0.002, "percent_of_the_largest_component": 0.1}}}, "copper_calculated_likewise": {"Hall_coefficient_at_295_K_1e-10_m3_C": {"with_the_phonons'_scattering": {"r²SCAN": -0.399, "PBEsol": -0.389, "RPBE": -0.477}, "equal_mean_free_paths": {"r²SCAN": -0.357, "PBEsol": -0.358, "LAK": -0.35, "HSE06": -0.375}, "equal_relaxation_times": {"r²SCAN": -0.452, "PBEsol": -0.453, "LAK": -0.444, "HSE06": -0.472}}, "transverse_magnetoresistance_at_100_T_nm_percent": {"r²SCAN": 0.027, "PBEsol": 0.027, "LAK": 0.027, "HSE06": 0.028}}, "structure_in_r²SCAN": {"conventional_cell": {"lengths_A": [4.867, 2.8379, 7.0245], "angles_deg": [90.0, 104.16, 90.0]}, "primitive_vectors_A": [[4.867, 0.0, 0.0], [0.0, 2.8379, 0.0], [-1.7184, 0.0, 6.8111]], "fractional_sites": [["Nb", 0.0, 0.0, 0.0], ["Nb", 0.2553, 0.0, 0.6646], ["Nb", 0.7447, 0.0, 0.3354], ["Rh", 0.5, 0.5, 0.0], ["Rh", 0.2556, 0.5, 0.3323], ["Rh", 0.7444, 0.5, 0.6677]]}, "notes_on_the_results": {"doubts": ["In HSE06 the program warned of a possible lower state, with a gap or unpaired spins, though true metals can get that warning too. None was searched for.", "Its lattice has imaginary harmonic phonons at 295 K in r²SCAN, of up to 7.8i meV. Whether the real crystal keeps this structure wasn't calculated. In r²SCAN the program warned that its phonons hadn't converged with their meshes."]}, "run_times": ["r²SCAN relaxation of the crystal, with a search for lower electronic states, in our DFT code (6 atoms): 340 s on 32 vCPUs (AMD EPYC 9755).", "r²SCAN Fermi sheets at 295 K, with their orbits in a magnetic field, in our DFT code, in which at least one calculation stopped for want of memory: 123 s on 16 vCPUs (AMD EPYC 9755).", "r²SCAN Fermi sheets at 295 K, with their orbits in a magnetic field, in our DFT code (6 atoms): 65 s on 16 vCPUs (AMD EPYC).", "r²SCAN Fermi sheets at 0 K, with their orbits in a magnetic field, in our DFT code, 2 runs (6 atoms): 60 to 178 s each on 16 vCPUs (AMD EPYC 9755).", "PBEsol Fermi sheets at 295 K, with their orbits in a magnetic field, in our DFT code, in which at least one calculation stopped for want of memory: 67 s on 16 vCPUs (AMD EPYC 9R45).", "PBEsol Fermi sheets at 295 K, with their orbits in a magnetic field, in our DFT code (6 atoms): 52 s on 16 vCPUs (AMD EPYC 9755).", "LAK Fermi sheets at 295 K, with their orbits in a magnetic field, in our DFT code, in which at least one calculation stopped for want of memory: 113 s on 16 vCPUs (AMD EPYC).", "LAK Fermi sheets at 295 K, with their orbits in a magnetic field, in our DFT code (6 atoms): 79 s on 16 vCPUs (AMD EPYC 9755).", "HSE06 Fermi sheets at 295 K, with their orbits in a magnetic field, in our DFT code, in which at least one calculation stopped for want of memory: 204 s on 16 vCPUs (AMD EPYC).", "HSE06 Fermi sheets at 295 K, with their orbits in a magnetic field, in our DFT code (6 atoms): 89 s on 16 vCPUs (Intel Xeon).", "r²SCAN with spin–orbit coupling Fermi sheets at 295 K, with their orbits in a magnetic field, in our DFT code, in which at least one calculation stopped for want of memory: 206 s on 16 vCPUs (AMD EPYC 9755).", "r²SCAN with spin–orbit coupling Fermi sheets at 295 K, with their orbits in a magnetic field, in our DFT code (6 atoms): 134 s on 16 vCPUs (Intel Xeon).", "r²SCAN phonons and their Hall coefficient, in our DFT code (6 atoms): 1,729 s on 32 vCPUs (AMD EPYC).", "r²SCAN Fermi sheets at 295 K, for the sum over their triangles, in our DFT code (6 atoms): 245 s on 16 vCPUs (AMD EPYC).", "PBEsol Fermi sheets at 295 K, for the sum over their triangles, in our DFT code (6 atoms): 51 s on 16 vCPUs (Intel Xeon).", "LAK Fermi sheets at 295 K, for the sum over their triangles, in our DFT code, 2 runs (6 atoms): 40 to 313 s each on 16 vCPUs (AMD EPYC, Intel Xeon).", "HSE06 Fermi sheets at 295 K, for the sum over their triangles, in our DFT code, 2 runs (6 atoms): 96 to 652 s each on 16 vCPUs (Intel Xeon).", "r²SCAN with spin–orbit coupling Fermi sheets at 295 K, for the sum over their triangles, in our DFT code, 2 runs (6 atoms): 105 to 2,442 s each on 16 vCPUs (AMD EPYC, Intel Xeon)."]}